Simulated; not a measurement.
{"formula": "Ta5W4Pt", "space_group": "P4/mmm", "property": "optical response and colour of a metal", "method": {"name": "r²SCAN", "program": "dft", "known_error": "In our tests on 21 metals, its reflectance near 633 nm missed the measured one by 4 percentage points in the median, but by 19 to 28 in copper, TiN and AuAl₂, and in an earlier test by 38 in VN."}, "notes": ["The spectrum is that of independent particles, without local fields or spin–orbit coupling. The free electrons' damping isn't calculated, but taken as 0.1 eV. The transitions between bands are smeared by 0.1 eV, and their lifetimes, which would smooth peaks and dips, are left out.", "A reflectance is a flat surface's at normal incidence, and the colour is that of its mirror reflection in daylight. They and ε are means over polarisations. The film is free-standing and has that mean ε, and the sunlight is AM1.5G. The sphere is far smaller than the wavelength, and a value for a range is a mean over photon energy.", "The lowest plasmon is taken as the first energy at which ε₁ rises through zero with an ε₂ under 2, or under 5 if that zero is sharp. The strongest peak of energy loss can lie far higher. Over 8 eV ε₁ often grazes zero, so the plasmon can be many eV wide, and another zero could have counted. Its energy hasn't been tested against measurement."], "values": {"unscreened_plasma_energy_of_free_electrons_eV": 4.69, "least_unscreened_plasma_energy_over_polarisations_eV": 3.97, "polarisation_of_plasmon_and_onset": "across c", "lowest_plasmon_eV": 23.52, "interband_onset_eV": null, "reflectance_percent": {"450 nm": 50, "550 nm": 55, "633 nm": 60, "650 nm": 60}, "permittivity_at_633_nm": {"ε1": -3.9, "ε2": 23}, "interband_ε2": {"0.5 eV": 101, "0.75 eV": 76, "1 eV": 54, "1.25 eV": 45, "1.5 eV": 29, "2 eV": 23, "3 eV": 17, "5 eV": 19}, "plasmonic_quality_−ε1/ε2_at_633_nm": 0.17, "colour_CIELAB": {"L*": 79, "a*": 2, "b*": 5, "C*": 6}, "sunlight_absorbed_by_an_opaque_piece_percent": 36, "daylight_through_a_10_nm_film_percent": 22, "width_of_hyperbolic_range_eV": 0.0, "absorption_of_a_small_sphere_in_water_um2_per_um3": {"400 to 700 nm": 13, "700 to 1350 nm": 3.8}, "mean_interband_ε2_from_800_to_2500_nm": 58}, "structure": {"cell": {"a": 3.249, "c": 15.94}, "sites": [["Ta", "1a", 0, 0, 0], ["Ta", "2g", 0, 0, 0.2016], ["Ta", "2g", 0, 0, 0.3979], ["W", "2h", 0.5, 0.5, 0.1004], ["W", "2h", 0.5, 0.5, 0.3034], ["Pt", "1d", 0.5, 0.5, 0.5]], "relaxed_in": "r²SCAN", "starting_structure": "a calculated one from the Alexandria database"}, "ground_state": {"method": "r²SCAN", "program": "dft", "energy_above_hull_meV_per_atom": 59, "magnetic_order": "none"}, "notes_on_the_results": {"notes": ["The free electrons' plasma energy is 4.69 eV (5.0 across c and 4.0 along c). The plasmon is given for light polarised across c, where the crystal conducts best. That polarisation's ε₁ first rises through zero at 2.67 eV, but with an ε₂ of 17 that is too damped to count as a plasmon. The lowest zero that is sharp, or has little loss, is the plasmon at 23.52 eV.", "Up to 8 eV, the mean ε₂ of the transitions between bands has a local peak of 19 at 5.0 eV. For light polarised across c, the ε₂ of the transitions between bands is already over 1 at 0.3 eV, the lowest energy that is looked at, so no onset is given. A clear window, in which it stays under 1 just above the plasmon, is looked for only where the plasmon lies under 5 eV.", "The absorption of a small sphere of it in water has no strong, clear peak between 0.5 and 5 eV, but rises to 27 μm² per μm³ by 5 eV. The sphere's plasmon needs ε₁ near −3.5 and a small ε₂.", "From 2.36 eV to 2.66 eV, ε₁ is negative for one polarisation and positive for another, and that is the widest of several such stretches. But to count as hyperbolic it has to be larger in size than ε₂ in both, and no such range is 0.05 eV wide. Within that stretch it comes nearest at 2.47 eV, where ε is −1.3 + 19i across c and 1.2 + 16i along c."]}, "run_times": {"this_property": ["r²SCAN single point with independent-particle optics (10 atoms, 507 k-points, 173 bands, k·p interpolation between the k-points): 2.4 min on 4 vCPUs (AMD EPYC)."]}}